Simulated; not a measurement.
{"formula": "KCr(SeO4)2", "space_group": "C2/m", "property": "relaxed structure and formation energy", "method": {"name": "r²SCAN", "program": "dft", "known_error": "On oxides and halides in our tests, it missed measured formation enthalpies by 0.07 eV per atom and volumes by 1% on average. Its competing phases and elements may have used any of our builds. Put on one zero, their energies agreed within 0.13 meV per atom in nine of ten, but about one magnetic run in fifty ended in another state."}, "notes": ["A learned potential took the relaxation's first steps, and DFT finished it. No distortion of lower symmetry was looked for, except any that an order of spins or orbitals brings, so the crystal may be unstable against one.", "The hull is built from a list of measured and predicted phases of these elements, in the same method. Most of those were relaxed by a learned potential and then loosely by DFT, which in a few left the potential's cell as it was.", "In our tests the cohesive energies of 22 transition metals missed by 0.4 eV per atom on average, and a compound carries its elements' errors in proportion.", "A label such as O1 counts that element's sites, in the structure's order.", "Its gap is called direct or indirect in the zone of the magnetic cell, which is twice as large as the crystal's primitive cell and folds its bands.", "r²SCAN can choose the wrong magnetic order, or give one to a crystal that really has none."], "caution": "Some of these results are doubtful; see the notes after them.", "values": {"formation_energy_eV_per_atom": -1.311, "energy_above_hull_meV_per_atom": 0, "cohesive_energy_eV_per_atom": 3.99, "band_gap_eV": 2.69, "gap_is_direct": false, "least_direct_gap_eV": 2.72, "density_g_per_cm3": 3.57, "volume_Å3_per_atom": 14.62, "magnetic_order": "antiferromagnetic", "kind_of_order_is_decided_in_this_method": true, "net_moment_μB_per_formula_unit": 0.0, "dimensions_of_bonding": 3, "is_polar": false, "nearest_neighbours_Å": {"Se–O": 1.61, "Cr–O": 1.95, "K–O": 2.81}, "neighbours": {"K": "10 O (2 at 2.81, 4 at 2.86 and 4 at 3.21 Å)", "Cr": "6 O (2 at 1.95 and 4 at 1.99 Å) [CrO₆ octahedron, angles 87 to 93°]", "Se": "4 O (1 at 1.61, 1 at 1.65 and 2 at 1.67 Å) [SeO₄ tetrahedron, angles 107 to 118°]", "O1": "1 Se at 1.65 Å and 1 Cr at 1.95 Å (Se–O–Cr 135°)", "O2": "1 Se at 1.61 Å and 3 K (1 at 2.81 and 2 at 3.21 Å)", "O3": "1 Se at 1.67 Å, 1 Cr at 1.99 Å (Se–O–Cr 131°) and 1 K at 2.86 Å"}, "shortest_distances_of_other_pairs_Å": {"K–Cr": 3.96}, "lowest_mixture_of_other_formulas": [{"formula": "Cr(SeO3)2", "space_group": "P2_1/c", "share_of_atoms": 0.429, "formation_energy_eV_per_atom": -1.22, "structure_is_by_analogy": true}, {"formula": "K2Se2O7", "space_group": "C2/c", "share_of_atoms": 0.393, "formation_energy_eV_per_atom": -1.212, "structure_is_from": "the Materials Project"}, {"formula": "KCr3O8", "space_group": "C2/m", "share_of_atoms": 0.143, "formation_energy_eV_per_atom": -2.062, "structure_is_from": "the Materials Project"}, {"formula": "O2", "space_group": "C2/m", "share_of_atoms": 0.036, "formation_energy_eV_per_atom": -0.028, "structure_is_from": "the Materials Project"}], "energy_above_that_mixture_meV_per_atom": -16}, "structure": {"cell": {"a": 8.261, "b": 5.394, "c": 7.913, "beta": 95.54}, "sites": [["K", "2a", 0, 0, 0], ["Cr", "2c", 0, 0, 0.5], ["Se", "4i", 0.3751, 0, 0.6974], ["O", "4i", 0.2375, 0, 0.5319], ["O", "4i", 0.3109, 0, 0.8834], ["O", "8j", 0.0065, 0.2524, 0.318]], "relaxed_in": "r²SCAN", "before_relaxation": {"source": "a calculated one, made by putting other elements into a structure from the Materials Project or the Crystallography Open Database and relaxing it with the learned potential PET-OMat", "space_group": "C2/m", "cell": {"a": 8.546, "b": 5.468, "c": 8.142, "beta": 94.1}, "sites": [["K", "2a", 0, 0, 0], ["Cr", "2c", 0, 0, 0.5], ["Se", "4i", 0.3678, 0, 0.6965], ["O", "4i", 0.2341, 0, 0.5353], ["O", "4i", 0.3044, 0, 0.8819], ["O", "8j", 0.0152, 0.2515, 0.3192]]}}, "notes_on_the_results": {"notes": ["Through its 6 O, Cr shares corners with 6 Se. Through its 4 O, Se shares corners with 3 Cr. That count leaves out K.", "The formation energy is relative to bcc K, antiferromagnetic bcc Cr, trigonal Se and O₂ molecules.", "Another structure of this formula, one from Alexandria in space group R-3, lies 5 meV per atom above the crystal, which counts as a tie, and its volume is about 2% smaller.", "The relaxed crystal is itself among the listed phases, one from our own calculations.", "Without a U, the gap in r²SCAN of a compound with moments on an open d shell can be several times too narrow."]}, "run_times": {"relaxation_and_ground_state": ["r²SCAN single point, 8 runs: from 6 s (12 atoms, 32 k-points, light settings) to 21 s (24 atoms, 16 k-points, spin-polarised, light settings) on 4 vCPUs, summing to 1.8 min.", "r²SCAN single point, 3 runs (spin-polarised): from 8 s (12 atoms, 240 k-points) to 22 s (24 atoms, 120 k-points) on 16 vCPUs (AMD EPYC), summing to 41 s.", "r²SCAN relaxation (12 atoms, 48 k-points, spin-polarised, 8 steps): 8 s on 16 vCPUs (AMD EPYC).", "r²SCAN single point with band energies, 3 runs (24 atoms, 120 k-points, spin-polarised): from 23 s (bands at 30 k-points) to 44 s (bands at 131 k-points) on 16 vCPUs (AMD EPYC), summing to 1.8 min.", "Together these used 49 vCPU-minutes."]}}